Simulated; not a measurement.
{"formula": "CeZn11", "space_group": "I4_1/amd", "property": "a calculation that gave no result", "of": {"calculation": "magnetocrystalline anisotropy", "settings": {"functional": "r2SCAN", "self-consistent": false}}, "method": {"name": "magnetocrystalline anisotropy, for the crystal as relaxed in r²SCAN", "program": "dft"}, "notes": ["The remaining notes are on the crystal's structure and ground state.", "r²SCAN leaves the 4f electron of trivalent Ce at the Fermi level, which can make an insulator a metal. A partly filled 4f shell has several states in r²SCAN, and a calculation can end in one that is up to 0.1 eV per atom above the lowest.", "r²SCAN can give a metal moments that are too large, or that the real one lacks, and can choose the wrong order."], "caution": "The crystal's structure or ground state is in some doubt; see the notes after the results.", "structure": {"origin_choice": 2, "cell": {"a": 10.504, "c": 6.777}, "sites": [["Ce", "4a", 0, 0.75, 0.125], ["Zn", "4b", 0, 0.25, 0.375], ["Zn", "8d", 0, 0, 0.5], ["Zn", "32i", 0.1223, 0.0445, 0.1786]], "relaxed_in": "r²SCAN", "starting_structure": "a measured one from the Crystallography Open Database"}, "ground_state": {"method": "r²SCAN", "program": "dft", "energy_above_hull_meV_per_atom": 0, "magnetic_order": "antiferromagnetic"}, "notes_on_the_results": {"notes": ["The anisotropy is not settled, since the spins' response to spin–orbit coupling could not be solved.", "The remaining notes are on the crystal's structure and ground state.", "Learned potentials relaxed some other structures of this formula and put them higher, and DFT didn't calculate them, so one may still be lower."]}, "run_times": {"this_calculation": ["r²SCAN single point with force-theorem magnetic anisotropy, with its SCF unconverged (48 atoms, 63 k-points, spin-polarised): 9.1 min on 16 vCPUs (AMD EPYC).", "r²SCAN single point with force-theorem magnetic anisotropy, stopped by an error (48 atoms, 63 k-points, spin-polarised): 12 min on 32 vCPUs (AMD EPYC).", "Together these used 8.8 vCPU-hours."]}}